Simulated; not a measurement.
{"step": "HfBr4* → HfBr3* + Br*", "face": "HfSi(210)", "about": "Part of a network of reactions for the thermal atomic layer deposition of HfSi on itself. The slab was cut from the crystal at rev-vdW-DF2's lattice (a = 6.878, b = 3.778, c = 5.234 Å), and is 6.0 Å thick, with its lowest 42% of atoms held and Si outermost. In rev-vdW-DF2 it had the lowest surface energy of 39 endings of 9 low-index faces that aren't polar, each in its smallest cell, at chemical potentials midway between those of the film's equilibria with its two neighbouring solids. In rev-vdW-DF2's tests of this slab with Cl, CO and an adatom, a finer k-mesh than the energies' moved an energy of adsorption by up to 0.004 eV (0.2%), a wider cell (where the site was the same) by 0.009 eV (0.5%), and more held layers by 0.07 eV (4.1%), where the percentages are of those energies' mean size.", "method": "Plane-wave PAW DFT in our DFT code. rev-vdW-DF2 made the structures and vibrations, from starts that learned potentials proposed, and r²SCAN+rVV10, optB88-vdW and RPBE are single points on those structures. optB88-vdW is close kin to rev-vdW-DF2, so their agreement shows little, and RPBE has no dispersion, so it binds large fragments too weakly. A star marks what is adsorbed. Each fragment is alone in its cell on a clean face, where a film that grows is crowded and rough. Energies are electronic, with no zero-point energy unless they say so. The slab is Hf24Si24, with its lowest 20 atoms held, in a cell of 1.07 nm² by 22.5 Å, with a dipole correction. Its k-mesh is 2×2 shifted for structures and 3×3 for energies, which are extrapolated from a Gaussian smearing of 0.2 eV. Each energy had a search for lower electronic states. rev-vdW-DF2's also tested for a magnet, and the other methods have spin only where it found one. Wavenumbers are with the slab held still, so by the reduced mass the stretch of a bond to one of its atoms is too low, by up to about half where that atom is much the lighter. Reactants and products are each at their lowest found, and apart, from runs that aren't among those timed here. For a metal complex that any cycle doses, a whole silane, H2, O2, O3 and N2O, that is only among the forms in which it lands from the gas. Free molecules and solids were relaxed in rev-vdW-DF2 too, in cells and meshes of their own, and each method has one cutoff for them and the slab. Atoms count as bonded within 1.22 times the sum of their covalent radii plus 0.1 Å, and hollows of different stacking aren't told apart.", "search": "The learned potential PET-MAD began 18 scans and 40 guesses with the bonds half made, and refined the lowest, which it also tried at 24 other places. Another learned potential climbed from 32 copies of the lowest tops. DFT tried 3 of the lowest paths, and a lower one may exist. Moves between sites and conformers are taken to be faster than the step. One calculator jumped between all these structures, which is the likely cause of any warning on its trajectory's energy.", "known_errors": ["Against 15 barriers of small molecules on Ru, Rh, Ir and NiAl, derived from measurements (three are those of functionals that match molecular beams, one of them RPBE), the mean absolute error was 0.41 eV (46% of the mean size) in rev-vdW-DF2, 0.50 (55%) in r²SCAN+rVV10, 0.35 (39%) in optB88-vdW and 0.16 (18%) in RPBE. On average rev-vdW-DF2 put the 7 from the gas 0.56 eV (77%) too low, the 5 splittings on the surface 0.29 eV (31%) too low and the 3 recombinations 0.28 eV (22%) too high. In rev-vdW-DF2, 29 differences between them of over 0.2 eV (0.87 on average) were 58% off, and 86% had the right sign. So rev-vdW-DF2 missed our pass mark (0.2 eV and 25%, with differences under 50% off and 85% right in sign). RPBE met it. Trends between faces are barely tested. No measured case had a halogen, a precursor or a large ligand, or was on Mo or a silicide.", "In all 26 whole reactions that were checked against tabulated enthalpies (of metal halides, carbonyls and RuO₄), all four methods put the way from the gaseous precursor to the film too far uphill, by a mean 1.6 to 1.9 eV a molecule (47% to 57% of the mean size). Their spread doesn't show this error, and how it's shared among the steps is unknown.", "A random 162 steps were searched again on PET-MAD alone, about three times as hard and from another seed. In rev-vdW-DF2 its top was over 0.1 eV lower (about 14% of a typical barrier) in 24, and that much higher in 11. Only 10 of the lower ones were converged saddles that lead to the products, and those were at most 0.5 eV lower.", "As a test of the program alone, VASP made r²SCAN+rVV10 single points on the same structures for 1099 steps of smaller fragments without spin. Its barriers differed from our DFT code's by a mean 0.004 eV (0.6% of their mean size), and by at most 0.03."], "outcome": "The top is a saddle that was converged on DFT's forces, with a negative curvature along its mode. DFT relaxations from its two sides gave the structures before and after it. Those could stop at 0.05 eV/Å, so either may be a shelf and no true minimum.", "top_above_the_reactants_eV": {"rev-vdW-DF2": 0.38, "r²SCAN+rVV10": 0.45, "optB88-vdW": 0.41, "RPBE": 0.53, "range": "0.15 eV, 34% of their mean size (0.07 eV without RPBE)"}, "top_above_the_free_molecule_eV": {"rev-vdW-DF2": -2.42, "r²SCAN+rVV10": -2.51, "optB88-vdW": -2.4, "RPBE": -0.59, "range": "1.92 eV, 97% of their mean size (0.11 eV without RPBE)", "signs": "agree"}, "reaction_energy_eV": {"rev-vdW-DF2": -0.04, "r²SCAN+rVV10": -0.04, "optB88-vdW": -0.05, "RPBE": -0.16, "range": "0.12 eV, of values near zero (0.01 eV without RPBE)", "signs": "agree"}, "rates": {"about": "By transition-state theory, at kT/h over the highest in free energy of the top and the two sides, with no tunnelling, diffusion or count of equivalent paths. Where two fragments meet, a constant is per site, and is to be multiplied by both coverages. The adsorbate's atoms vibrate harmonically on a rigid slab, with imaginary modes and those under 50 cm⁻¹ raised to that, which understates the entropy of what is loosely bound.", "°C": [200, 300, 400], "forward": {"rev-vdW-DF2_zero_point_change_to_the_top_eV": -0.01, "rev-vdW-DF2_prefactor_over_the_top_at_300_°C_per_s": "4.0e+12", "log10_rate_constant_per_s": {"rev-vdW-DF2": [8.6, 9.3, 9.8], "r²SCAN+rVV10": [7.9, 8.7, 9.3], "optB88-vdW": [8.3, 9.1, 9.6], "RPBE": [7.0, 8.0, 8.7], "range": [1.6, 1.3, 1.1], "range_without_RPBE": [0.7, 0.6, 0.5]}}, "backward": {"rev-vdW-DF2_zero_point_change_to_the_top_eV": 0.0, "rev-vdW-DF2_prefactor_over_the_top_at_300_°C_per_s": "6.7e+11", "log10_rate_constant_per_s": {"rev-vdW-DF2": [7.4, 8.1, 8.7], "r²SCAN+rVV10": [6.6, 7.5, 8.1], "optB88-vdW": [6.9, 7.8, 8.4], "RPBE": [4.5, 5.8, 6.7], "range": [2.9, 2.3, 2.0], "range_without_RPBE": [0.8, 0.6, 0.6]}}, "from_the_gas": {"about": "Of an ideal gas that is trapped at every collision, and then either leaves or takes this step, on 15 sites a nm².", "collisions_per_site_and_s_at_10_Pa": [3600.0, 3300.0, 3000.0], "log10_chance_per_collision": {"rev-vdW-DF2": [0.0, 0.0, 0.0], "r²SCAN+rVV10": [0.0, 0.0, 0.0], "optB88-vdW": [0.0, 0.0, 0.0], "RPBE": [-0.1, -0.6, -1.1], "range": [0.1, 0.6, 1.1], "range_without_RPBE": [0.0, 0.0, 0.0]}}}, "in_rev-vdW-DF2": {"apart": {"HfBr4*": "Hf to 3 Hf and 2 Si; Br to 1 Hf (×3)", "HfBr3*": "Hf to 3 Hf and 2 Si; Br to 1 Hf (×3)", "Br*": "Br to 1 Hf"}, "along_the_path": {"before": {"eV_against_the_top_on_the_structures_mesh": -0.34, "parting_Hf1–Br3_Å": 2.69, "bonded": "Hf to 4 Hf and 2 Si; Br to 1 Hf (×4)"}, "top": {"eV_against_the_top_on_the_structures_mesh": 0.0, "parting_Hf1–Br3_Å": 3.53, "bonded": "Hf to 4 Hf and 2 Si; Br to 1 Hf (×4)"}, "after": {"eV_against_the_top_on_the_structures_mesh": -0.35, "parting_Hf1–Br3_Å": 4.83, "bonded": "Hf to 3 Hf and 2 Si; Br to 1 Hf (×3); Br to 2 Hf"}}, "at_the_top": {"bonds_to_the_slab_Å": {"Hf1–Si(s)": [2.58, 2.85], "Hf1–Hf(s)": [3.32, 3.37, 3.54, 3.66], "Br2–Hf(s)": [2.8], "Br3–Hf(s)": [2.78], "Br4–Hf(s)": [2.75], "Br5–Hf(s)": [3.03]}, "own_bonds_Å": {"Hf1–Br2": 2.61, "Hf1–Br4": 2.62, "Hf1–Br5": 2.62}, "bader_charge_e": -0.79, "bader_charges_e": {"Hf1": 1.65, "Br2": -0.61, "Br3": -0.62, "Br4": -0.6, "Br5": -0.61}, "work_function_eV": {"clean": 4.4, "with_it": 4.64}, "d_band_centre_of_the_bonded_atoms_when_clean_eV": 1.42, "largest_move_of_a_slab_atom_Å": 0.24, "wavenumbers_cm-1": "69i 36 50 57 63 69 81 91 102 116 128 134 175 183 205", "structure_Å": "Hf1 0.00 0.00 1.63; Br2 1.64 -1.85 2.46; Br3 3.18 1.51 1.92; Br4 -0.38 2.48 2.39; Br5 -2.53 -0.32 2.26; Si(s) 0.06 0.08 -0.95; Hf(s) -2.63 0.08 -0.74; Hf(s) 2.47 1.26 -0.76; Hf(s) 1.84 -2.02 -0.33; Hf(s) -0.53 2.62 -0.35; Si(s) -0.90 -2.08 -0.09"}}, "run_times": ["a search for a fragment's poses with the learned potential PET-MAD (53 atoms): 416 s on 16 vCPUs (Intel Xeon).", "a search for a step's saddles with the learned potential PET-MAD (53 atoms): 279 s on 16 vCPUs (AMD EPYC).", "rev-vdW-DF2 search for a saddle and its ends in our DFT code, with the learned potential PET-MAD choosing the steps (53 atoms): 626 s on 16 vCPUs (AMD EPYC).", "rev-vdW-DF2 relaxation of a slab in our DFT code (48 atoms): 69 s on 16 vCPUs (Intel Xeon).", "rev-vdW-DF2 single point on a slab in our DFT code, with a search for lower electronic states, 3 runs (48 to 53 atoms): 25 to 248 s each on 16 vCPUs (AMD EPYC, Intel Xeon).", "r²SCAN+rVV10 single point on a slab in our DFT code, with a search for lower electronic states, 2 runs (48 to 53 atoms): 76 to 90 s each on 16 vCPUs (AMD EPYC).", "optB88-vdW single point on a slab in our DFT code, with a search for lower electronic states, 2 runs (48 to 53 atoms): 31 to 50 s each on 16 vCPUs (AMD EPYC).", "RPBE single point on a slab in our DFT code, with a search for lower electronic states, 2 runs (48 to 53 atoms): 24 to 73 s each on 16 vCPUs (AMD EPYC, Intel Xeon).", "searches for saddles and their ends with a learned potential, and not DFT (53 atoms): 22 s on one shared H100.", "rev-vdW-DF2 force constants of an adsorbate by finite differences in our DFT code (53 atoms): 252 s on 16 vCPUs (AMD EPYC)."]}